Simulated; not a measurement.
{"material": "Hf0.5Zr0.5O2 with Er on 6.25% of the cation sites and compensating vacancies on 1.56% of the O sites, as a (001) film at -2% biaxial strain", "series": ["Hf0.5Zr0.5O2 with 2 X on cation sites and 1 anion vacancy, in a cell of 32 formula units, as a (001) film at -2% strain: the element X changes", "Hf0.5Zr0.5O2 with 2 Er on cation sites and 1 anion vacancy, in a cell of 32 formula units, as a (001) film: the strain changes", "Fluorite oxides with 2 Er on cation sites and 1 anion vacancy, in a cell of 32 formula units, as a (001) film at -2% strain: the host changes"], "method": "Plane-wave PAW DFT in our DFT code, with static nuclei, in a neutral periodic cell of 32 formula units, Hf15Zr15Er2O63. Structures were searched with the learned potential PET-MAD, which also proposed the steps, and relaxed on r²SCAN+rVV10's forces at the k-point (¼, ¼, ¼). Values in r²SCAN, PBEsol and LDA are each relaxed again in that functional, on its own lattice, and HSE06's are single points on the r²SCAN+rVV10 structures. Energies, gaps and charges are taken on four k-points that include Γ, after a search for lower electronic states, which also tries spin in the main method, and in the others if the gap is narrow. A gap is between the last filled and the first empty level there, a defect's included. The smooth cutoff is centred at 570 eV, or 510 eV in HSE06. The film is a bulk cell with no surfaces, whose plane is held at this strain from the same composition's stress-free polar phase (positive is tensile). It can stretch and shear out of that plane. The polar phase's long axis is a, its polar and spacer layers alternate along b, and its polar axis is c. Space groups are those of the pure oxides. Each phase was tested for a plateau by relaxing its atoms further, towards 0.001 eV/Å, and then its cell if they moved, and any fall of over 0.5 meV per formula unit was kept. The cations are in one fixed quasi-random arrangement. The 4f shell of Er is held in the core. Coordinations are Hoppe's effective ones, with their weighted bond lengths. PET-MAD tried each compensating vacancy or guest anion on each site in turn, separately in each stress-free phase. The search for the tetragonal phase leans against forms in which Hf and Zr lose their eighth bond, and of two searches for a sevenfold phase, one that keeps it whole is preferred to one that half collapses. Each rival phase is clamped to the same plane, in the lowest of the orientations that fit it best. The polar phase has the film's named orientation, and is listed again in its own lowest one, which is the fair match for its rivals. Lattices are in the first one's axes. The orientations that are tried follow the pure phase's shape and symmetry, so with dopants or vacancies an untried one can lie lower. The other methods keep the main one's orientations, which needn't be their lowest, as the functionals differ in how far they favour a denser one. A phase that wasn't found may last in an orientation that fits less well. Two cells' levels are lined up by the mean electrostatic potential at their O atoms. There is no vibrational, surface or interface energy.", "known_errors": ["The checks against measurements give mean differences, for r²SCAN+rVV10 unless another method is named. Our marks were set beforehand. A value's is in brackets, and changes between compositions or stresses have to be within 50% of their size, with 80% going the right way.", "The polar phase's lattice constants, against measured ones of HfO2 with Ce, Y or Zr and of ZrO2: 0.6% off on 16 values (mark 1%). This met our marks.", "The HSE06 gap, against a film of Hf0.5Zr0.5O2: 6% too high on 1 value (mark 10%). This met our marks.", "The tetragonal phase's energy over the monoclinic's at 0 K, against the heats of that change in hot HfO2 and ZrO2: 28% too high on 2 values (mark 30%); the change is 98% off. This missed our marks.", "Whether the dopants with which one lab found a high remanent polarisation (Y, La, Sr, Ba, Nd, Sm and Er) favour polar over monoclinic HfO2, at 6.25%, more than those with a low one (Al, Ga, In, Mg, Co and Ni): 42 of 42 pairs go the right way. This met our marks. The order within either group wasn't tested.", "Which way HfO2's phases move with more Y, Sr, Ba, Mg or Ce, against experiment: 5 of 6 go the right way. This met our marks. The wrong one is Mg's.", "Other dopants weren't checked, nor the effects of vacancies or strain.", "VASP's r²SCAN+rVV10 differs by 6% on 23 energies (of 36 meV per formula unit on average).", "In undoped crystals, on 33 energies (of 47 meV per formula unit on average), the differences from the RPA are 6% for r²SCAN+rVV10, 33% for r²SCAN, 13% for PBEsol, 35% for LDA and 50% for HSE06.", "A doped cell's stress-free phases are searched twice, the second time harder. So a lower form may remain.", "Another quasi-random arrangement of the dopants changed 84 energies between phases by 24% on average, and 28 meV per formula unit at most."], "energy_over_the_polar_phase_meV_per_formula_unit": {"monoclinic (P2₁/c)": {"r²SCAN+rVV10": -14.5, "r²SCAN": -30.9, "LDA": -16.8, "HSE06": -38.0, "methods_agree_on_the_sign": "yes"}, "antipolar orthorhombic (Pbca)": {"r²SCAN+rVV10": -44.1, "r²SCAN": -39.2, "PBEsol": -39.8, "LDA": -43.5, "HSE06": -41.5, "methods_agree_on_the_sign": "yes"}, "tetragonal (P4₂/nmc)": {"r²SCAN+rVV10": 10.1, "r²SCAN": 17.1, "PBEsol": 8.5, "LDA": -10.1, "HSE06": 10.9, "methods_agree_on_the_sign": "no"}, "best-oriented polar": {"r²SCAN+rVV10": -24.7, "r²SCAN": -23.4, "PBEsol": -23.5, "LDA": -25.1, "HSE06": -28.3, "methods_agree_on_the_sign": "yes"}}, "lowest_of_these": {"r²SCAN+rVV10": "antipolar", "r²SCAN": "antipolar", "PBEsol": "antipolar", "LDA": "antipolar", "HSE06": "antipolar"}, "changes": {"from": "Hf0.5Zr0.5O2 with Er on 6.25% of the cation sites and compensating vacancies on 1.56% of the O sites, as a (001) film at 0% biaxial strain", "the monoclinic (P2₁/c) phase's energy over that of the polar phase in the film's named orientation, in meV per formula unit": {"r²SCAN+rVV10": 7.2, "r²SCAN": 5.7, "PBEsol": 8.1, "LDA": 9.7, "HSE06": 7.2, "methods_agree_on_the_sign": "yes"}, "the antipolar orthorhombic (Pbca) phase's energy over that of the polar phase in the film's named orientation, in meV per formula unit": {"r²SCAN+rVV10": -32.7, "r²SCAN": -31.4, "PBEsol": -31.0, "LDA": -32.8, "HSE06": -35.5, "methods_agree_on_the_sign": "yes"}, "the tetragonal (P4₂/nmc) phase's energy over that of the polar phase in the film's named orientation, in meV per formula unit": {"methods_agree_on_the_sign": "yes", "note": "In the other case the tetragonal cell has lost many of its eighth bonds."}, "the best-oriented polar phase's energy over that of the polar phase in the film's named orientation, in meV per formula unit": {"r²SCAN+rVV10": -24.7, "r²SCAN": -23.4, "PBEsol": -23.5, "LDA": -25.1, "HSE06": -28.3, "methods_agree_on_the_sign": "yes"}, "the polar phase's gap, in eV": {"r²SCAN+rVV10": 0.0, "r²SCAN": 0.01, "PBEsol": -0.01, "LDA": 0.0, "HSE06": 0.0, "methods_agree_on_the_sign": "too close to tell"}, "the polar phase's last filled and first empty levels, in eV": {"HSE06": [0.05, 0.05]}}, "phases": {"polar orthorhombic (Pca2₁)": {"search": "PET-MAD relaxed 17 starts, of which 17 kept this phase, and r²SCAN+rVV10 refined 1.", "r²SCAN+rVV10": {"a_b_c_A": [5.155, 4.953, 5.159], "angles_deg": [89.6, 90.0, 90.0], "volume_per_cation_site_A3": 32.94, "by_element": {"Er": {"coordination": 6.4, "bond_A": 2.231, "bader_charge_e": 2.19}, "Hf": {"coordination": 6.7, "bond_A": 2.115, "bader_charge_e": 2.72}, "Zr": {"coordination": 6.7, "bond_A": 2.127, "bader_charge_e": 2.68}, "O": {"coordination": 3.4, "bond_A": 2.124, "bader_charge_e": -1.36}}, "mean_anion_shifts_from_fluorite_A": {"tetragonal_along_a": 0.331, "polar_along_c": 0.285, "antipolar_along_c": 0.282}, "mean_stress_in_the_plane_GPa": -9.7, "rms_shift_from_the_pure_phase_A": 0.1}, "r²SCAN": {"a_b_c_A": [5.171, 4.964, 5.172], "angles_deg": [89.6, 89.9, 90.0]}, "PBEsol": {"a_b_c_A": [5.147, 4.948, 5.154], "angles_deg": [89.6, 89.9, 90.0]}, "LDA": {"a_b_c_A": [5.102, 4.911, 5.116], "angles_deg": [89.6, 89.9, 90.0]}, "gap_eV": {"r²SCAN+rVV10": 3.78, "r²SCAN": 3.87, "PBEsol": 3.38, "LDA": 3.35, "HSE06": 4.9}, "lowest_sites_found": [{"what": "anion vacancy", "bonded_sites": ["Er", "Hf", "Zr"], "nearest_dopant_A": 2.0}]}, "monoclinic (P2₁/c)": {"search": "PET-MAD relaxed 20 starts, of which 20 kept this phase, and r²SCAN+rVV10 refined 4.", "r²SCAN+rVV10": {"a_b_c_A": [5.155, 4.953, 5.38], "angles_deg": [97.9, 90.1, 90.0], "volume_per_cation_site_A3": 34.02, "by_element": {"Er": {"coordination": 6.7, "bond_A": 2.237, "bader_charge_e": 2.19}, "Hf": {"coordination": 6.5, "bond_A": 2.104, "bader_charge_e": 2.71}, "Zr": {"coordination": 6.5, "bond_A": 2.118, "bader_charge_e": 2.67}, "O": {"coordination": 3.4, "bond_A": 2.117, "bader_charge_e": -1.35}}, "mean_stress_in_the_plane_GPa": -9.8}, "r²SCAN": {"a_b_c_A": [5.171, 4.964, 5.408], "angles_deg": [98.0, 90.1, 90.0]}, "PBEsol": {"a_b_c_A": [5.147, 4.948, 5.386], "angles_deg": [98.2, 90.1, 90.0]}, "LDA": {"a_b_c_A": [5.102, 4.911, 5.336], "angles_deg": [98.2, 90.0, 90.0]}, "gap_eV": {"r²SCAN+rVV10": 4.12, "r²SCAN": 4.19, "PBEsol": 3.68, "LDA": 3.61, "HSE06": 5.25}, "last_filled_and_first_empty_levels'_shifts_from_the_polar_phase_eV": {"HSE06": [-0.11, 0.24]}, "lowest_sites_found": [{"what": "anion vacancy", "bonded_sites": ["Hf", "Hf", "Zr"], "nearest_dopant_A": 3.4}]}, "antipolar orthorhombic (Pbca)": {"search": "PET-MAD relaxed 17 starts, of which 17 kept this phase, and r²SCAN+rVV10 refined 1.", "r²SCAN+rVV10": {"a_b_c_A": [5.155, 4.953, 5.261], "angles_deg": [90.3, 90.0, 90.0], "volume_per_cation_site_A3": 33.59, "by_element": {"Er": {"coordination": 6.4, "bond_A": 2.247, "bader_charge_e": 2.2}, "Hf": {"coordination": 6.8, "bond_A": 2.132, "bader_charge_e": 2.73}, "Zr": {"coordination": 6.7, "bond_A": 2.145, "bader_charge_e": 2.68}, "O": {"coordination": 3.4, "bond_A": 2.141, "bader_charge_e": -1.36}}, "mean_stress_in_the_plane_GPa": -0.1}, "r²SCAN": {"a_b_c_A": [5.171, 4.964, 5.273], "angles_deg": [90.3, 90.0, 90.0]}, "PBEsol": {"a_b_c_A": [5.147, 4.948, 5.255], "angles_deg": [90.3, 90.0, 90.0]}, "LDA": {"a_b_c_A": [5.102, 4.911, 5.214], "angles_deg": [90.3, 90.0, 90.0]}, "gap_eV": {"r²SCAN+rVV10": 3.93, "r²SCAN": 4.03, "PBEsol": 3.54, "LDA": 3.48, "HSE06": 5.06}, "last_filled_and_first_empty_levels'_shifts_from_the_polar_phase_eV": {"HSE06": [-0.15, 0.01]}, "lowest_sites_found": [{"what": "anion vacancy", "bonded_sites": ["Er", "Hf", "Zr"], "nearest_dopant_A": 2.0}]}, "tetragonal (P4₂/nmc)": {"search": "PET-MAD relaxed 19 starts, of which 19 kept this phase, and r²SCAN+rVV10 refined 4.", "r²SCAN+rVV10": {"a_b_c_A": [5.155, 4.953, 5.125], "angles_deg": [90.4, 89.8, 90.0], "volume_per_cation_site_A3": 32.72, "by_element": {"Er": {"coordination": 7.8, "bond_A": 2.295, "bader_charge_e": 2.23}, "Hf": {"coordination": 6.7, "bond_A": 2.128, "bader_charge_e": 2.73}, "Zr": {"coordination": 7.0, "bond_A": 2.154, "bader_charge_e": 2.7}, "O": {"coordination": 3.5, "bond_A": 2.15, "bader_charge_e": -1.36}}, "mean_stress_in_the_plane_GPa": -7.0, "rms_shift_from_the_pure_phase_A": 0.13, "share_of_Hf_and_Zr_with_eight_bonds_of_those_that_vacancies_allow": 0.99}, "r²SCAN": {"a_b_c_A": [5.171, 4.964, 5.139], "angles_deg": [90.4, 89.8, 90.0]}, "PBEsol": {"a_b_c_A": [5.147, 4.948, 5.117], "angles_deg": [90.4, 89.8, 90.0]}, "LDA": {"a_b_c_A": [5.102, 4.911, 5.072], "angles_deg": [90.3, 89.9, 90.0]}, "gap_eV": {"r²SCAN+rVV10": 4.53, "r²SCAN": 4.57, "PBEsol": 4.0, "LDA": 3.97, "HSE06": 5.7}, "last_filled_and_first_empty_levels'_shifts_from_the_polar_phase_eV": {"HSE06": [-0.03, 0.76]}, "lowest_sites_found": [{"what": "anion vacancy", "bonded_sites": ["Hf", "Hf", "Zr", "Zr"], "nearest_dopant_A": 4.0}]}, "best-oriented polar": {"search": "PET-MAD relaxed 18 starts, of which 18 kept this phase, and r²SCAN+rVV10 refined 1.", "r²SCAN+rVV10": {"a_b_c_A": [5.155, 4.953, 5.283], "angles_deg": [90.2, 89.9, 90.0], "volume_per_cation_site_A3": 33.73, "by_element": {"Er": {"coordination": 6.3, "bond_A": 2.246, "bader_charge_e": 2.2}, "Hf": {"coordination": 6.7, "bond_A": 2.129, "bader_charge_e": 2.73}, "Zr": {"coordination": 6.6, "bond_A": 2.139, "bader_charge_e": 2.68}, "O": {"coordination": 3.4, "bond_A": 2.137, "bader_charge_e": -1.36}}, "mean_stress_in_the_plane_GPa": -1.1}, "r²SCAN": {"a_b_c_A": [5.171, 4.964, 5.299], "angles_deg": [90.2, 89.9, 90.0]}, "PBEsol": {"a_b_c_A": [5.147, 4.948, 5.275], "angles_deg": [90.2, 89.9, 90.0]}, "LDA": {"a_b_c_A": [5.102, 4.911, 5.23], "angles_deg": [90.2, 89.9, 90.0]}, "gap_eV": {"r²SCAN+rVV10": 3.81, "r²SCAN": 3.89, "PBEsol": 3.42, "LDA": 3.38, "HSE06": 4.93}, "last_filled_and_first_empty_levels'_shifts_from_the_polar_phase_eV": {"HSE06": [-0.07, -0.04]}}, "non-polar orthorhombic (Pbcn)": {"not_found": "It wasn't found without stress, so it wasn't tried as a film."}}, "r²SCAN+rVV10_structure_of_the_polar_phase": {"cell_A": [[10.311, 0.0, 0.0], [0.0, 9.907, 0.0], [0.008, 0.068, 10.318]], "fractional_positions": {"Er": "0.0130 0.0057 0.0031; 0.2349 0.5134 0.2591", "Hf": "0.0163 0.0109 0.4983; 0.9807 0.2399 0.7493; 0.0150 0.5114 0.5033; 0.9841 0.7407 0.2499; 0.2654 0.2409 0.5025; 0.2660 0.7437 0.5014; 0.5011 0.2361 0.2595; 0.4851 0.2403 0.7514; 0.5141 0.5106 0.9968; 0.5139 0.5128 0.4969; 0.4827 0.7423 0.2477; 0.7334 0.0099 0.7520; 0.7663 0.2412 0.9996; 0.7684 0.2414 0.5022; 0.7672 0.7377 0.9964", "Zr": "0.9830 0.2429 0.2498; 0.0156 0.5097 0.0001; 0.9818 0.7405 0.7500; 0.2357 0.0134 0.2532; 0.2316 0.0072 0.7454; 0.2600 0.2332 0.9830; 0.2331 0.5092 0.7480; 0.2650 0.7402 0.9973; 0.5159 0.0084 0.0038; 0.5164 0.0070 0.5031; 0.4842 0.7403 0.7495; 0.7403 0.0070 0.2504; 0.7315 0.5118 0.2490; 0.7318 0.5083 0.7482; 0.7666 0.7418 0.4997", "O": "0.1398 0.1535 0.1274; 0.1206 0.1530 0.3763; 0.1277 0.1490 0.6222; 0.1212 0.1499 0.8662; 0.0708 0.4060 0.1768; 0.1795 0.4126 0.4491; 0.0608 0.4145 0.6881; 0.1886 0.4141 0.9382; 0.1253 0.6569 0.1236; 0.1176 0.6514 0.3786; 0.1310 0.6479 0.6245; 0.1183 0.6430 0.8731; 0.0674 0.9165 0.2019; 0.1885 0.9191 0.4391; 0.0631 0.9121 0.6779; 0.1892 0.9076 0.9218; 0.3827 0.1394 0.1289; 0.3735 0.1096 0.3766; 0.3823 0.1073 0.6248; 0.3702 0.0987 0.8733; 0.4181 0.3537 0.4068; 0.3144 0.3357 0.6829; 0.4305 0.3403 0.9292; 0.3828 0.6060 0.1227; 0.3734 0.6168 0.3803; 0.3799 0.6028 0.6242; 0.3691 0.6038 0.8731; 0.3211 0.8499 0.1730; 0.4336 0.8449 0.4266; 0.3174 0.8387 0.6776; 0.4388 0.8375 0.9319; 0.6361 0.1465 0.1284; 0.6238 0.1457 0.3807; 0.6325 0.1483 0.6287; 0.6160 0.1469 0.8787; 0.5497 0.4110 0.1769; 0.6746 0.4062 0.4265; 0.5621 0.4096 0.6752; 0.6805 0.4099 0.9304; 0.6293 0.6475 0.1242; 0.6177 0.6483 0.3738; 0.6285 0.6455 0.6225; 0.6194 0.6466 0.8740; 0.5654 0.9168 0.1867; 0.6856 0.9122 0.4331; 0.5647 0.9132 0.6837; 0.6842 0.9132 0.9347; 0.8788 0.1118 0.1306; 0.8699 0.1053 0.3786; 0.8806 0.1025 0.6248; 0.8623 0.1095 0.8715; 0.8114 0.3439 0.1797; 0.9300 0.3432 0.4314; 0.8140 0.3388 0.6789; 0.9355 0.3367 0.9321; 0.8793 0.6039 0.1245; 0.8679 0.6038 0.3736; 0.8791 0.6036 0.6246; 0.8661 0.5969 0.8738; 0.8184 0.8399 0.1749; 0.9344 0.8397 0.4315; 0.8118 0.8386 0.6821; 0.9301 0.8279 0.9253"}}, "run_times": ["one phase's search with PET-MAD, and its r²SCAN+rVV10 relaxations in our DFT code, 10 runs (95 atoms): 553 to 2,681 s each on 8 vCPUs (AMD EPYC).", "tighter r²SCAN+rVV10 relaxations of the phases in our DFT code, 6 runs (95 atoms): 57 to 108 s each on 8 vCPUs (AMD EPYC 9755, Intel Xeon).", "one phase's r²SCAN+rVV10 relaxations in our DFT code as a clamped film, with starts and steps from PET-MAD, 5 runs (95 atoms): 116 to 698 s each on 8 vCPUs (AMD EPYC 9755, Intel Xeon, Intel Xeon 6975P-C).", "r²SCAN+rVV10 single points in our DFT code, with a search for lower electronic states and Bader charges (95 atoms): 1,955 s on 8 vCPUs (AMD EPYC 9755).", "the phases, bands and saddle relaxed again in r²SCAN, in our DFT code, with steps from PET-MAD (95 atoms): 2,843 s on 8 vCPUs (AMD EPYC 9755).", "tighter r²SCAN relaxations of the phases in our DFT code (95 atoms): 363 s on 8 vCPUs (AMD EPYC 9755).", "r²SCAN single points in our DFT code, with a search for lower electronic states (95 atoms): 1,148 s on 8 vCPUs (AMD EPYC 9755).", "the phases, bands and saddle relaxed again in PBEsol, in our DFT code, with steps from PET-MAD (95 atoms): 1,414 s on 8 vCPUs (AMD EPYC 9755).", "tighter PBEsol relaxations of the phases in our DFT code (95 atoms): 252 s on 8 vCPUs (AMD EPYC 9755).", "PBEsol single points in our DFT code, with a search for lower electronic states (95 atoms): 761 s on 8 vCPUs (AMD EPYC 9755).", "the phases, bands and saddle relaxed again in LDA, in our DFT code, with steps from PET-MAD (95 atoms): 1,637 s on 8 vCPUs (AMD EPYC 9755).", "tighter LDA relaxations of the phases in our DFT code (95 atoms): 221 s on 8 vCPUs (AMD EPYC 9755).", "LDA single points in our DFT code, with a search for lower electronic states (95 atoms): 680 s on 8 vCPUs (AMD EPYC 9755).", "HSE06 single points in our DFT code, with a search for lower electronic states (95 atoms): 74 s on one H100."]}